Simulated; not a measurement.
{"step": "MoO(C6H6)* → MoO* + C6H6*", "abbreviations": {"C6H6": "benzene, C6H6"}, "face": "Mo(111)", "about": "Part of a network of reactions for the thermal atomic layer deposition of Mo on itself. The slab was cut from the crystal at rev-vdW-DF2's lattice (a = 3.149 Å), and is 9.7 Å thick, with its lowest 50% of atoms held. In rev-vdW-DF2 its surface energy is 8% above that of the lowest face that was tried, (110). In rev-vdW-DF2's tests of this slab with Cl, CO and an adatom, a finer k-mesh than the energies' moved an energy of adsorption by up to 0.03 eV (1.5%), a wider cell (where the site was the same) by 0.010 eV (0.6%), and more held layers by 0.06 eV (3.7%), where the percentages are of those energies' mean size.", "method": "Plane-wave PAW DFT in our DFT code. rev-vdW-DF2 made the structures and vibrations, from starts that learned potentials proposed, and r²SCAN+rVV10, optB88-vdW and RPBE are single points on those structures. optB88-vdW is close kin to rev-vdW-DF2, so their agreement shows little, and RPBE has no dispersion, so it binds large fragments too weakly. A star marks what is adsorbed. Each fragment is alone in its cell on a clean face, where a film that grows is crowded and rough. Energies are electronic, with no zero-point energy unless they say so. The slab is Mo84, with its lowest 42 atoms held, in a cell of 1.20 nm² by 25 Å, with a dipole correction. Its k-mesh is 2×2 shifted for structures and 3×3 shifted for energies, which are extrapolated from a Gaussian smearing of 0.2 eV. Each energy had a search for lower electronic states. rev-vdW-DF2's also tested for a magnet, and the other methods have spin only where it found one. Wavenumbers are with the slab held still, so by the reduced mass the stretch of a bond to one of its atoms is too low, by up to about half where that atom is much the lighter. Reactants and products are each at their lowest found, and apart, from runs that aren't among those timed here. Atoms count as bonded within 1.22 times the sum of their covalent radii plus 0.1 Å, and hollows of different stacking aren't told apart.", "search": "The learned potential PET-MAD began 32 scans, and refined the lowest, which it also tried at 24 other places. Another learned potential climbed from 32 copies of the lowest tops. A second search began from a low pose of MoO(C6H6)* that DFT had relaxed. DFT tried 2 of the lowest paths, and a lower one may exist. Moves between sites and conformers are taken to be faster than the step. One calculator jumped between all these structures, which is the likely cause of any warning on its trajectory's energy.", "known_errors": ["Against 15 barriers of small molecules on Ru, Rh, Ir and NiAl, derived from measurements (three are those of functionals that match molecular beams, one of them RPBE), the mean absolute error was 0.41 eV (46% of the mean size) in rev-vdW-DF2, 0.50 (55%) in r²SCAN+rVV10, 0.35 (39%) in optB88-vdW and 0.16 (18%) in RPBE. On average rev-vdW-DF2 put the 7 from the gas 0.56 eV (77%) too low, the 5 splittings on the surface 0.29 eV (31%) too low and the 3 recombinations 0.28 eV (22%) too high. In rev-vdW-DF2, 29 differences between them of over 0.2 eV (0.87 on average) were 58% off, and 86% had the right sign. So rev-vdW-DF2 missed our pass mark (0.2 eV and 25%, with differences under 50% off and 85% right in sign). RPBE met it. Trends between faces are barely tested. No measured case had a halogen, a precursor or a large ligand, or was on Mo or a silicide.", "In all 26 whole reactions that were checked against tabulated enthalpies (of metal halides, carbonyls and RuO₄), all four methods put the way from the gaseous precursor to the film too far uphill, by a mean 1.6 to 1.9 eV a molecule (47% to 57% of the mean size). Their spread doesn't show this error, and how it's shared among the steps is unknown.", "A random 162 steps were searched again on PET-MAD alone, about three times as hard and from another seed. In rev-vdW-DF2 its top was over 0.1 eV lower (about 14% of a typical barrier) in 24, and that much higher in 11. Only 10 of the lower ones were converged saddles that lead to the products, and those were at most 0.5 eV lower.", "As a test of the program alone, VASP made r²SCAN+rVV10 single points on the same structures for 1099 steps of smaller fragments without spin. Its barriers differed from our DFT code's by a mean 0.004 eV (0.6% of their mean size), and by at most 0.03."], "outcome": "On the lowest proposed path DFT found no saddle, and its start relaxed straight to the products. The top is no stationary point: DFT relaxed it with its reacting coordinates held where PET-MAD's path was highest, and with springs on any other bond within the adsorbate that was about to part.", "top_above_the_reactants_eV": {"rev-vdW-DF2": 0.68, "r²SCAN+rVV10": 0.67, "optB88-vdW": 0.61, "RPBE": 0.64, "range": "0.07 eV, 11% of their mean size (0.07 eV without RPBE)"}, "reaction_energy_eV": {"rev-vdW-DF2": 0.28, "r²SCAN+rVV10": 0.25, "optB88-vdW": 0.23, "RPBE": 0.22, "range": "0.06 eV, 24% of their mean size (0.05 eV without RPBE)", "signs": "agree"}, "rates": {"about": "By transition-state theory, at kT/h over the highest in free energy of the top and the two sides, with no tunnelling, diffusion or count of equivalent paths. Where two fragments meet, a constant is per site, and is to be multiplied by both coverages. The adsorbate's atoms vibrate harmonically on a rigid slab, with imaginary modes and those under 50 cm⁻¹ raised to that, which understates the entropy of what is loosely bound.", "°C": [200, 300, 400], "forward": {"rev-vdW-DF2_zero_point_change_to_the_top_eV": -0.05, "rev-vdW-DF2_prefactor_over_the_top_at_300_°C_per_s": "1.2e+13", "log10_rate_constant_per_s": {"rev-vdW-DF2": [6.3, 7.5, 8.4], "r²SCAN+rVV10": [6.3, 7.6, 8.4], "optB88-vdW": [7.1, 8.2, 9.0], "RPBE": [6.7, 7.9, 8.7], "range": [0.8, 0.7, 0.6], "range_without_RPBE": [0.8, 0.7, 0.6]}}, "backward": {"rev-vdW-DF2_zero_point_change_to_the_top_eV": 0.0, "rev-vdW-DF2_prefactor_over_the_top_at_300_°C_per_s": "4.6e+12", "log10_rate_constant_per_s": {"rev-vdW-DF2": [8.4, 9.2, 9.7], "r²SCAN+rVV10": [8.1, 8.9, 9.5], "optB88-vdW": [8.6, 9.3, 9.8], "RPBE": [8.2, 9.0, 9.6], "range": [0.5, 0.4, 0.3], "range_without_RPBE": [0.5, 0.4, 0.3]}}}, "in_rev-vdW-DF2": {"apart": {"MoO(C6H6)*": "Mo to 7 Mo; C to 2 Mo (×3); C to 1 Mo (×2); H to 1 Mo; O to 1 Mo", "MoO*": "Mo to 7 Mo; O to 1 Mo", "C6H6*": "C to 1 Mo (×6)"}, "along_the_path": {"top": {"eV_against_the_top_on_the_structures_mesh": 0.0, "parting_Mo1–C4_Å": 3.17, "bonded": "Mo to 7 Mo; C to 1 Mo (×4); C to 2 Mo; O to 1 Mo"}, "after": {"eV_against_the_top_on_the_structures_mesh": -0.41, "parting_Mo1–C4_Å": 3.13, "bonded": "Mo to 7 Mo; C to 1 Mo (×6); O to 1 Mo"}}, "at_the_top": {"bonds_to_the_slab_Å": {"Mo1–Mo(s)": [2.5, 2.64, 2.67, 2.71, 2.98, 3.05, 3.12], "C2–Mo(s)": [2.32], "C4–Mo(s)": [2.59], "C6–Mo(s)": [2.2], "C8–Mo(s)": [2.41, 2.53], "C10–Mo(s)": [2.26], "O14–Mo(s)": [1.93]}, "own_bonds_Å": {"C2–C4": 1.47, "C4–C6": 1.42, "C6–C8": 1.46, "C8–C10": 1.5, "C2–C12": 1.46, "C10–C12": 1.45, "Mo1–O14": 1.95}, "bader_charge_e": -1.6, "bader_charges_e": {"Mo1": 0.45, "C2": -0.21, "C4": -0.14, "C6": -0.19, "C8": -0.26, "C10": -0.24, "C12": -0.15, "O14": -1.02}, "work_function_eV": {"clean": 4.27, "with_it": 4.03}, "d_band_centre_of_the_bonded_atoms_when_clean_eV": -0.16, "largest_move_of_a_slab_atom_Å": 0.19, "wavenumbers_cm-1": "35i 92 115 142 161 173 177 193 210 287 350 355 461 526 551 566 618 641 659 690 784 805 825 838 906 922 976 1062 1096 1122 1261 1268 1310 1337 1343 1397 2879 2890 3004 3018 3047 3081", "structure_Å": "Mo1 0.00 0.00 0.92; C2 2.49 -3.51 1.87; H3 1.95 -4.27 2.48; C4 2.00 -2.15 2.12; H5 1.01 -2.08 2.59; C6 2.89 -1.06 2.28; H7 2.59 -0.20 2.90; C8 4.25 -1.17 1.77; H9 4.93 -0.40 2.15; C10 4.82 -2.55 1.75; H11 5.75 -2.65 2.35; C12 3.93 -3.69 1.85; H13 4.32 -4.60 2.31; O14 -0.55 1.58 1.91; Mo(s) 0.09 -0.03 -1.57; Mo(s) 0.97 -2.52 -0.64; Mo(s) 1.79 1.87 -0.70; Mo(s) -2.45 0.43 -0.71; Mo(s) -1.57 -1.99 0.07; Mo(s) 2.55 -0.54 0.17; Mo(s) -0.77 2.41 0.17; Mo(s) 1.84 -4.83 0.07; Mo(s) 5.11 -1.08 -0.61; Mo(s) 5.93 -3.50 0.03"}}, "notes": ["Another path has a saddle in rev-vdW-DF2, at +0.31 eV from this top."], "run_times": ["a search for a fragment's poses with the learned potential PET-MAD (98 atoms): 814 s on 16 vCPUs (AMD EPYC).", "a search for a step's saddles with the learned potential PET-MAD, 2 runs (98 atoms): 1,511 to 1,587 s each on 16 vCPUs (Intel Xeon).", "rev-vdW-DF2 search for a saddle and its ends in our DFT code, with the learned potential PET-MAD choosing the steps, 2 runs (98 atoms): 1,935 to 2,550 s each on 16 vCPUs (AMD EPYC, Intel Xeon).", "rev-vdW-DF2 relaxation of a slab in our DFT code (84 atoms): 71 s on 16 vCPUs (Intel Xeon).", "rev-vdW-DF2 single point on a slab in our DFT code, with a search for lower electronic states, 3 runs (84 to 98 atoms): 55 to 929 s each on 16 vCPUs (AMD EPYC, Intel Xeon).", "r²SCAN+rVV10 single point on a slab in our DFT code, with a search for lower electronic states, 2 runs (84 to 98 atoms): 183 to 278 s each on 16 vCPUs (AMD EPYC).", "optB88-vdW single point on a slab in our DFT code, with a search for lower electronic states, 2 runs (84 to 98 atoms): 81 to 99 s each on 16 vCPUs (AMD EPYC, Intel Xeon).", "RPBE single point on a slab in our DFT code, with a search for lower electronic states, 2 runs (84 to 98 atoms): 113 to 168 s each on 16 vCPUs (Intel Xeon).", "searches for saddles and their ends with a learned potential, and not DFT (98 atoms): 40 s on one shared H100.", "rev-vdW-DF2 force constants of an adsorbate by finite differences in our DFT code, 3 runs (98 atoms): 486 to 964 s each on 16 vCPUs (AMD EPYC, Intel Xeon)."]}